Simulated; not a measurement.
{"material": "LuTe3", "space_group": "Cmcm (63)", "method": "Plane-wave PAW DFT in our DFT code, on a perfect, fully ordered crystal, which may really be disordered, or stable only at another pressure or temperature. The main method, r²SCAN, relaxed it at 0 K within its space group, and searched its primitive cell for a lower electronic or magnetic state. Its Fermi surface is in r²SCAN, PBEsol, LAK (the meta-GGA of Lebeda, Aschebrock and Kümmel), HSE06 and r²SCAN with spin–orbit coupling, all from that structure and any moments, with no further search. Spin–orbit coupling is left out unless it's named. The interpolated bands were cut into sheets at a row of energies, for a thermal mean at 295 K, and Chambers's formula was summed over the electrons' semiclassical orbits on them, without magnetic breakdown. Except in any section on phonons, the scattering isn't calculated. Every state is assumed to have either the same mean free path λ or the same relaxation time, whose size then cancels from the weak-field Hall coefficient. The Hall tensors for assumed scattering in r²SCAN, PBEsol, LAK, HSE06 and r²SCAN with spin–orbit coupling, at 295 and 0 K, and any bands' parts of them, come instead from further runs, in which our own code summed the weak-field limit of Chambers's formula over the sheets' triangles, with no orbits. Those sheets were cut at the usual accuracy.", "definitions": "The Hall tensor R is that of E = (R B) × J, and is negative for electrons. Its mean is a third of its trace. The Hall density is 1/|eR|, from that mean, and counts the carriers only for a single round pocket. ρλ is the resistivity times an equal path, and its mean is that of the mean conductivity. The Hall mobility is the size of the mean R over the mean resistivity, so in an anisotropic metal it mixes directions. It's left out where the anisotropy is extreme, or puts it above the mobility for every choice of axes. The ballistic conductance is per area of the named plane. x lies along a, y in the plane of a and b, and z at right angles to both.", "tests": "Our tests, as shares of a Hall tensor's largest component (or of 0.5e-10 m³/C, if that is more), for assumed scattering: in the main method, finer meshes and sheets moved about 4,000 metals' tensors at 0 K by a median 0.3%, about one in 100 by over 10%, and the worst by 56%. Our own sum over the triangles stands in for the orbits where the usual sheets failed, where ρλ differs over tenfold between directions, or where the tensors at 0 and 295 K lie very far apart. In PBEsol, VASP with BoltzTraP2 repeated 131 cells of up to 8 atoms within a median 2.5% for equal paths and 5% for equal times, though a tenth were over about 20% off, and the worst 73%. The finer settings moved the mean transverse magnetoresistance at 100 T nm by a median 0.3% of itself and up to 20%, where it's over 0.001%. HSE06's k-mesh is twice as coarse as the others', and neither it nor the phonons' meshes were tested.", "lab_check": "Our Hall coefficients missed their lab check, which was fixed beforehand for equal paths. In 15 nonmagnetic compounds at room temperature, two of them silicides and none an aluminide, the main method's differed from the measured ones by a median 59%, with one sign wrong, and 5 of 14 elements' signs were wrong too. For equal times the compounds' differed by 57%, with no sign wrong. With the phonons' own scattering they differed by 39%, with no sign wrong, in the 14 that gave a value. Most of the measurements are of films or were read off figures, and three doubtful ones were left out. Other studies of three of our worst misses, which we looked for only afterwards, differ from those used by up to tenfold and lie nearer to ours, so these figures may overstate our errors up to twofold.", "series": ["The Lu–Te system: Hall coefficients", "Crystals in Cmcm with 2+2+2 Te and 2 X in the primitive cell: Hall coefficients"], "doubts": ["Dispersion may matter to its structure, and was left out, so any weakly bound layers or chains may lie too far apart.", "Some of these results are doubtful; see the notes after them."], "with_the_phonons'_scattering": "Its phonons weren't calculated, so its stability is unchecked too.", "Hall_coefficient_at_295_K_for_assumed_scattering_1e-10_m3_C": {"r²SCAN": {"equal_mean_free_paths": {"field along a": -0.568, "field along b": 0.023, "field along c": -8.99, "mean": -3.18}, "equal_relaxation_times": {"field along a": -2.59, "field along b": 0.627, "field along c": -7.73, "mean": -3.23}}, "PBEsol": {"equal_mean_free_paths": {"field along a": 1.64, "field along b": 0.382, "field along c": -10.3, "mean": -2.76}, "equal_relaxation_times": {"field along a": -0.69, "field along b": 0.464, "field along c": -9.18, "mean": -3.14}}, "LAK": {"equal_mean_free_paths": {"field along a": -1.5, "field along b": 0.021, "field along c": -8.65, "mean": -3.38}, "equal_relaxation_times": {"field along a": -4.57, "field along b": 0.688, "field along c": -8.61, "mean": -4.16}}, "HSE06": {"equal_mean_free_paths": {"field along a": -2.02, "field along b": 0.018, "field along c": -7.67, "mean": -3.23}, "equal_relaxation_times": {"field along a": -4.75, "field along b": 0.612, "field along c": -7.82, "mean": -3.99}}, "r²SCAN with spin–orbit coupling": {"equal_mean_free_paths": {"field along a": -2.08, "field along b": 0.057, "field along c": -13.1, "mean": -5.05}, "equal_relaxation_times": {"field along a": -7.5, "field along b": 0.575, "field along c": -14.5, "mean": -7.15}}}, "its_mean_for_equal_paths": {"sign": "All 5 methods with a value have it negative, though they share that assumption.", "range_across_methods_1e-10_m3_C": 2.29, "as_percent_of_their_mean_size": 65.0}, "from_that_mean": {"r²SCAN": {"sign": "as of electrons", "Hall_density_1e22_per_cm3": 1.96, "Hall_density_per_atom": 0.59}, "PBEsol": {"sign": "as of electrons", "Hall_density_1e22_per_cm3": 2.26, "Hall_density_per_atom": 0.68}, "LAK": {"sign": "as of electrons", "Hall_density_1e22_per_cm3": 1.85, "Hall_density_per_atom": 0.555}, "HSE06": {"sign": "as of electrons", "Hall_density_1e22_per_cm3": 1.93, "Hall_density_per_atom": 0.581}, "r²SCAN with spin–orbit coupling": {"sign": "as of electrons", "Hall_density_1e22_per_cm3": 1.23, "Hall_density_per_atom": 0.371}}, "by_band_in_r²SCAN_for_equal_paths": {"about": "The bands near the Fermi level, upwards in energy, but for those with next to no part. Two that a screw axis sticks together on a face of the zone count as one.", "bands": [{"percent_of_the_conductivity": 75.5, "part_of_the_mean_Hall_coefficient_1e-10_m3_C": 1.48}, {"percent_of_the_conductivity": 24.5, "part_of_the_mean_Hall_coefficient_1e-10_m3_C": -4.66}]}, "magnetoresistance": {"about": "The rise of the resistivity in a field, in % and to no finer than 0.001, for equal paths. It depends only on the field times the path. A mean is over fields and currents along x, y and z. These values have no lab check.", "transverse_mean": {"r²SCAN": {"100 T nm": 1.5, "1000 T nm": 80.0}, "PBEsol": {"100 T nm": 1.4, "1000 T nm": 76.0}, "LAK": {"100 T nm": 1.8, "1000 T nm": 83.0}, "HSE06": {"100 T nm": 1.8, "1000 T nm": 84.0}, "r²SCAN with spin–orbit coupling": {"100 T nm": 1.1, "1000 T nm": 71.0}}, "longitudinal_mean": {"r²SCAN": {"100 T nm": 0.68, "1000 T nm": 16.0}, "PBEsol": {"100 T nm": 0.88, "1000 T nm": 17.0}, "LAK": {"100 T nm": 0.61, "1000 T nm": 16.0}, "HSE06": {"100 T nm": 0.58, "1000 T nm": 15.0}, "r²SCAN with spin–orbit coupling": {"100 T nm": 0.54, "1000 T nm": 10.0}}, "in_r²SCAN_at_100_T_nm": {"field along x": {"current along x": 0.004, "current along y": 3.9, "current along z": 0.004}, "field along y": {"current along x": 0.96, "current along y": 2.0, "current along z": 0.96}, "field along z": {"current along x": 0.006, "current along y": 3.4, "current along z": 0.005}}}, "Fermi_surface": {"r²SCAN": {"rho_lambda_1e-16_ohm_m2": {"along a": 13.9, "along b": 3340.0, "along c": 13.8, "mean": 20.7}, "mean_speed_1e5_m_s": 15.4, "ballistic_conductance_1e15_S_m2": {"(001)": 0.496, "(100)": 0.496, "(010)": 0.0225, "(110)": 0.489, "(101)": 0.415, "(011)": 0.49, "(111)": 0.413}}, "PBEsol": {"rho_lambda_1e-16_ohm_m2": {"along a": 13.6, "along b": 2990.0, "along c": 13.6, "mean": 20.3}, "mean_speed_1e5_m_s": 14.2, "ballistic_conductance_1e15_S_m2": {"(001)": 0.506, "(100)": 0.505, "(010)": 0.0225, "(110)": 0.499, "(101)": 0.427, "(011)": 0.499, "(111)": 0.424}}, "LAK": {"rho_lambda_1e-16_ohm_m2": {"along a": 14.0, "along b": 3420.0, "along c": 14.0, "mean": 20.9}, "mean_speed_1e5_m_s": 15.9, "ballistic_conductance_1e15_S_m2": {"(001)": 0.493, "(100)": 0.492, "(010)": 0.0221, "(110)": 0.486, "(101)": 0.412, "(011)": 0.486, "(111)": 0.409}}, "HSE06": {"rho_lambda_1e-16_ohm_m2": {"along a": 13.7, "along b": 3570.0, "along c": 13.7, "mean": 20.5}, "mean_speed_1e5_m_s": 17.2, "ballistic_conductance_1e15_S_m2": {"(001)": 0.502, "(100)": 0.501, "(010)": 0.0222, "(110)": 0.495, "(101)": 0.419, "(011)": 0.495, "(111)": 0.417}}, "r²SCAN with spin–orbit coupling": {"rho_lambda_1e-16_ohm_m2": {"along a": 14.1, "along b": 4990.0, "along c": 14.1, "mean": 21.1}, "mean_speed_1e5_m_s": 14.8, "ballistic_conductance_1e15_S_m2": {"(001)": 0.488, "(100)": 0.488, "(010)": 0.0164, "(110)": 0.482, "(101)": 0.41, "(011)": 0.481, "(111)": 0.407}}}, "at_0_K": {"Hall_coefficient_1e-10_m3_C": {"r²SCAN": {"equal_mean_free_paths": {"field along a": -0.563, "field along b": 0.019, "field along c": -8.97, "mean": -3.17}, "equal_relaxation_times": {"field along a": -2.47, "field along b": 0.63, "field along c": -7.61, "mean": -3.15}}}, "largest_change_of_a_component_with_finer_meshes_and_sheets_in_r²SCAN": {"equal_mean_free_paths": {"1e-10_m3_C": 0.13, "percent_of_the_largest_component": 1.4}, "equal_relaxation_times": {"1e-10_m3_C": 0.14, "percent_of_the_largest_component": 1.8}}}, "copper_calculated_likewise": {"Hall_coefficient_at_295_K_1e-10_m3_C": {"with_the_phonons'_scattering": {"r²SCAN": -0.399, "PBEsol": -0.389, "RPBE": -0.477}, "equal_mean_free_paths": {"r²SCAN": -0.357, "PBEsol": -0.358, "LAK": -0.35, "HSE06": -0.375}, "equal_relaxation_times": {"r²SCAN": -0.452, "PBEsol": -0.453, "LAK": -0.444, "HSE06": -0.472}}, "transverse_magnetoresistance_at_100_T_nm_percent": {"r²SCAN": 0.027, "PBEsol": 0.027, "LAK": 0.027, "HSE06": 0.028}}, "structure_in_r²SCAN": {"conventional_cell": {"lengths_A": [4.3011, 25.9744, 4.3022], "angles_deg": [90.0, 90.0, 90.0]}, "primitive_vectors_A": [[2.1505, -12.9872, 0.0], [2.1505, 12.9872, 0.0], [0.0, 0.0, 4.3022]], "fractional_sites": [["Lu", 0.8275, 0.1725, 0.25], ["Lu", 0.1725, 0.8275, 0.75], ["Te", 0.7072, 0.2928, 0.25], ["Te", 0.2928, 0.7072, 0.75], ["Te", 0.4233, 0.5767, 0.25], ["Te", 0.5767, 0.4233, 0.75], ["Te", 0.0767, 0.9233, 0.25], ["Te", 0.9233, 0.0767, 0.75]]}, "notes_on_the_results": {"doubts": ["In HSE06 the program warned of a possible lower state, with a gap or unpaired spins, though true metals can get that warning too. None was searched for.", "In r²SCAN its ρλ differs 240-fold between directions, so a polycrystal's Hall coefficient can lie far from this mean.", "In r²SCAN, PBEsol, LAK, HSE06 and r²SCAN with spin–orbit coupling it conducts so poorly in some direction that the Hall components with the current or the Hall voltage along it, and so their mean, may be numerically unsure."]}, "run_times": ["r²SCAN relaxation of the crystal, with a search for lower electronic states, in our DFT code (8 atoms): 345 s on 32 vCPUs (Intel Xeon).", "r²SCAN Fermi sheets at 295 K, with their orbits in a magnetic field, in our DFT code (8 atoms): 208 s on 16 vCPUs (Intel Xeon).", "r²SCAN Fermi sheets at 0 K, with their orbits in a magnetic field, in our DFT code, 2 runs (8 atoms): 66 to 98 s each on 16 vCPUs (AMD EPYC, Intel Xeon).", "PBEsol Fermi sheets at 295 K, with their orbits in a magnetic field, in our DFT code (8 atoms): 197 s on 16 vCPUs (Intel Xeon).", "LAK Fermi sheets at 295 K, with their orbits in a magnetic field, in our DFT code (8 atoms): 151 s on 16 vCPUs (Intel Xeon).", "HSE06 Fermi sheets at 295 K, with their orbits in a magnetic field, in our DFT code (8 atoms): 556 s on 16 vCPUs (Intel Xeon).", "r²SCAN with spin–orbit coupling Fermi sheets at 295 K, with their orbits in a magnetic field, in our DFT code (8 atoms): 315 s on 16 vCPUs (Intel Xeon).", "r²SCAN Fermi sheets at 295 K, for the sum over their triangles, in our DFT code (8 atoms): 331 s on 16 vCPUs (Intel Xeon).", "PBEsol Fermi sheets at 295 K, for the sum over their triangles, in our DFT code (8 atoms): 569 s on 16 vCPUs (Intel Xeon).", "LAK Fermi sheets at 295 K, for the sum over their triangles, in our DFT code (8 atoms): 185 s on 16 vCPUs (AMD EPYC).", "HSE06 Fermi sheets at 295 K, for the sum over their triangles, in our DFT code (8 atoms): 441 s on 16 vCPUs (AMD EPYC).", "r²SCAN with spin–orbit coupling Fermi sheets at 295 K, for the sum over their triangles, in our DFT code, in which at least one calculation stopped for want of memory (8 atoms): 517 s on 16 vCPUs (Intel Xeon).", "r²SCAN with spin–orbit coupling Fermi sheets at 295 K, for the sum over their triangles, in our DFT code (8 atoms): 426 s on 32 vCPUs (AMD EPYC).", "r²SCAN Fermi sheets at 0 K, for the sum over their triangles, in our DFT code (8 atoms): 88 s on 16 vCPUs (AMD EPYC)."]}